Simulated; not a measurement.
{"formula": "Ca2Ni3O8", "space_group": "C2/m", "property": "Seebeck coefficient against doping and temperature", "of": {"carriers": "holes"}, "method": {"name": "Boltzmann equation at a constant relaxation time, on r²SCAN+U's bands with spin–orbit coupling", "program": "The DFT code and BoltzTraP2 26.3.1", "known_error": "In our only tests with gaps over 1 eV in r²SCAN, on three oxides and TiCoSb, whose gaps reach 2.2 eV, it fell short of all 14 measured coefficients, typically by a third."}, "notes": ["BoltzTraP2 interpolated the bands from 291 k-points that symmetry leaves distinct, and misses further points near the edges by about 1 meV.", "Each mass is that of one parabolic band with as many holes and the same conductivity or Seebeck coefficient. Those are of the holes alone, and count the undoped crystal's own among them.", "While one sign of carrier conducts, the coefficient depends on how the relaxation time changes with energy, and not on its length. The second set of values has scattering in proportion to the density of states, which in doped crystals missed measurements by more, nearly always falling short, and sometimes had the wrong sign.", "Doping only moves the Fermi level in the static crystal's bands, which is crude at 10²¹ per cm³. Phonon drag and polarons are left out, and whether the crystal can be so doped or so heated isn't calculated.", "The remaining notes are on the crystal's structure and ground state.", "In a compound of low-spin Fe, Co or Ni without moments, the gap in r²SCAN+U can be too wide as well as too narrow."], "caution": "Some of these results are doubtful; see the notes after them.", "values": {"net_doping_per_cm3": [1e+18, 1e+19, 1e+20, 1e+21], "seebeck_coefficient_microvolt_per_K": {"300 K": [691, 493, 294, 102], "600 K": [750, 553, 354, 159], "900 K": [88, 564, 398, 204]}, "seebeck_coefficient_with_scattering_by_density_of_states_microvolt_per_K": {"300 K": [674, 476, 278, 83], "600 K": [723, 525, 327, 126], "900 K": [120, 533, 363, 164]}, "seebeck_coefficient_by_axis_microvolt_per_K": {"best conducting": {"300 K": [694, 496, 298, 106], "600 K": [755, 557, 359, 163], "900 K": [-114, 580, 398, 202]}, "second": {"300 K": [687, 489, 290, 95], "600 K": [740, 543, 344, 147], "900 K": [348, 534, 387, 192]}, "third": {"300 K": [708, 511, 315, 144], "600 K": [885, 689, 493, 314], "900 K": [-73, 691, 554, 358]}}, "conductivity_over_relaxation_time_1e18_per_ohm_m_s": {"300 K": [0.0093, 0.093, 0.92, 8.4], "600 K": [0.0073, 0.073, 0.72, 6.4], "900 K": [0.015, 0.054, 0.52, 4.7]}, "conductivity_over_relaxation_time_by_axis_1e18_per_ohm_m_s": {"best conducting": {"300 K": [0.015, 0.15, 1.5, 14], "600 K": [0.012, 0.12, 1.2, 11], "900 K": [0.024, 0.089, 0.87, 7.8]}, "second": {"300 K": [0.013, 0.13, 1.3, 11], "600 K": [0.0095, 0.095, 0.93, 8.1], "900 K": [0.02, 0.068, 0.64, 5.7]}, "third": {"300 K": [0.00022, 0.0022, 0.022, 0.23], "600 K": [0.00031, 0.0031, 0.031, 0.35], "900 K": [0.0018, 0.0048, 0.046, 0.5]}}, "undoped_seebeck_coefficient_microvolt_per_K": {"600 K": -253, "900 K": -218}, "undoped_seebeck_coefficient_with_scattering_by_density_of_states_microvolt_per_K": {"600 K": -187, "900 K": -172}, "undoped_seebeck_coefficient_by_axis_microvolt_per_K": {"best conducting": {"600 K": -480, "900 K": -390}, "second": {"600 K": 145, "900 K": 71}, "third": {"600 K": -782, "900 K": -374}}, "undoped_conductivity_over_relaxation_time_1e18_per_ohm_m_s": {"600 K": 0.00027, "900 K": 0.016}, "undoped_conductivity_over_relaxation_time_by_axis_1e18_per_ohm_m_s": {"best conducting": {"600 K": 0.00047, "900 K": 0.028}, "second": {"600 K": 0.00031, "900 K": 0.017}, "third": {"600 K": 2.9e-05, "900 K": 0.002}}, "undoped_carriers_of_each_sign_per_cm3": {"600 K": 1.4e+16, "900 K": 1.1e+18}, "fermi_level_below_the_valence_band_top_eV": {"300 K": [-0.16, -0.1, -0.03, 0.05], "600 K": [-0.36, -0.24, -0.12, 0.02], "900 K": [-0.54, -0.4, -0.23, -0.03]}, "conductivity_mass_in_electron_masses": {"300 K": [3.0, 3.0, 3.1, 3.4], "600 K": [3.9, 3.9, 3.9, 4.4], "900 K": [5.4, 5.4, 5.4, 6.0]}, "seebeck_mass_in_electron_masses": {"300 K": [4.6, 4.6, 4.5, 3.7], "600 K": [3.7, 3.7, 3.6, 3.3], "900 K": [3.4, 3.4, 3.4, 3.3]}, "highest_power_factor_over_relaxation_time_1e10_W_per_m_K2_s": {"300 K": 11, "600 K": 17, "900 K": 19}, "doping_at_that_power_factor_per_cm3": {"300 K": 4e+20, "600 K": 7e+20, "900 K": 1e+21}, "seebeck_coefficient_at_that_power_factor_microvolt_per_K": {"300 K": 176, "600 K": 184, "900 K": 204}, "gap_of_these_bands_eV": 1.15}, "structure": {"cell": {"a": 10.895, "b": 5.728, "c": 4.875, "beta": 109.3}, "sites": [["Ca", "4i", 0.2767, 0, 0.8336], ["Ni", "2a", 0, 0, 0], ["Ni", "4h", 0, 0.2528, 0.5], ["O", "4i", 0.0944, 0, 0.3994], ["O", "4i", 0.3989, 0, 0.5386], ["O", "8j", 0.0987, 0.2231, 0.8891]], "relaxed_in": "r²SCAN+U (U = 2.4 eV on Ni)", "starting_structure": "a calculated one from the Materials Project"}, "ground_state": {"method": "r²SCAN+U", "program": "dft", "energy_above_hull_meV_per_atom": 29, "magnetic_order": "none"}, "notes_on_the_results": {"notes": ["The undoped crystal's own electrons and holes change the coefficient by 10 μV/K or more up to 10¹⁹ per cm³ at 900 K, and the second set's often at heavier doping and lower temperature too. Those values hang on the gap, and on giving electrons and holes the same relaxation time. HSE06 gives these bands a gap of 2.47 eV.", "The bands have a gap of 1.15 eV, against a gap of 1.15 eV without spin–orbit coupling.", "Within 0.3 eV of their top, the valence bands have maxima at the zone-boundary point k = (1, 0, −0.5) (one valley) and at the zone-boundary point k = (1, 0, 0) (one valley, 0.26 eV lower). Here k is in the reciprocal axes of the conventional cell. Valleys with a barrier of under 15 meV between them count as one.", "The undoped values hang on the gap, and the coefficient above all on the assumption that electrons and holes have the same relaxation time. At 600 K they hold only for a perfect crystal, since a real one's defects can outnumber so few carriers. At 600 K the coefficient can be tens of μV/K off, since the sums count no state over 18 kT from the Fermi level. At 300 K the gap is too wide for the sums to give them.", "The values without an axis are for grains of all orientations side by side. In so low a symmetry the axes are the conductivity's principal ones, which are found anew at each doping and temperature. It can conduct under 5% as well along the third as it does at best, so the coefficient there is of little use, and a few carriers of the other sign can set it.", "The highest power factor is sought among the dopings of 10¹⁷ to 10²¹ per cm³ that give the coefficient the carriers' own sign, and leave the Fermi level within 0.5 eV of the gap. At 900 K it is still rising at one of those limits.", "The remaining notes are on the crystal's structure and ground state.", "Learned potentials relaxed some other structures of this formula and put them higher, and DFT didn't calculate them, so one may still be lower."]}, "run_times": {"this_property": ["r²SCAN+U+SOC single point with band energies, 2 runs (13 atoms, 72 k-points): 21 s (bands at 88 k-points) and 49 s (bands at 243 k-points) on 16 vCPUs (AMD EPYC).", "BoltzTraP2, band interpolation and Boltzmann transport (13 atoms, 12 bands, 291 irreducible k-points): 8 s on 4 vCPUs (AMD EPYC).", "BoltzTraP2, band interpolation and search for valleys (13 atoms, 12 bands, 291 irreducible k-points): 3 s on 4 vCPUs (AMD EPYC).", "Together these used 19 vCPU-minutes."]}}